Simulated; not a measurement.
{"formula": "Sr2In2O5", "space_group": "Ima2", "property": "point defect", "of": {"defect": "Li on Sr's site"}, "method": {"name": "r²SCAN supercell at one k-point, searched from several starting structures in PBEsol, corrected for its size, and set against HSE06's band edges", "program": "VASP 6.6.1, with our DFT code for the band edges and the permittivity, and pydefect 0.10.1 for the correction", "known_error": "Twenty-four acceptors' levels were 0.26 eV from measured ones on average, and mostly too deep, and localised holes were up to 0.8 eV too deep; formation energies were 0.5 eV off for Schottky and Frenkel pairs, nearly all in halides, and a like calculation of neutral oxygen vacancies was 0.8 eV off."}, "notes": ["Charges from +1 to −1 were calculated, in a supercell of 90 atoms whose images lie 12.2 Å apart. There, at one mean-value k-point, away from Γ, VASP relaxed eight defect structures with PBEsol, and then, with r²SCAN, the best at each charge that the defect held. A relaxation stops, often at its first step in the second functional, once it is predicted to gain under 4 meV more in the first or 8 meV in the second, and that gain is counted. One that runs out of steps may have up to 50 meV left. The size correction (after Kumagai and Oba) uses a static permittivity of 11.4 to 15.8 by axis.", "The remaining notes are on the crystal's structure and ground state.", "The gap of an oxide of Zn, Cd, In or tetravalent Sn in r²SCAN is often half the real one."], "caution": "Some of these results are doubtful; see the notes after them.", "structure": {"cell": {"a": 15.862, "b": 6.066, "c": 5.837}, "sites": [["Sr", "8c", 0.107, 0.025, 0], ["In", "4a", 0, 0, 0.4866], ["In", "4b", 0.25, 0.5634, 0.028], ["O", "4b", 0.25, 0.6178, 0.3858], ["O", "8c", 0.0161, 0.7442, 0.2403], ["O", "8c", 0.1385, 0.0782, 0.4436]], "relaxed_in": "r²SCAN", "starting_structure": "a measured one from the Crystallography Open Database"}, "values": {"host_band_gap_eV": 2.3, "stable_charges": [0, -1], "further_charges_may_be_stable": true, "transition_levels": [{"charges": "0/-1", "above_valence_band_eV": 0.34, "below_conduction_band_eV": 1.96, "kind": "hole localised at the defect"}], "formation_energy_with_fermi_level_at_valence_band_top_eV": {"+1": 2.88, "0": 1.94, "-1": 2.28}, "formation_energy_with_fermi_level_in_mid_gap_eV": 1.13, "growth_for_these_energies": {"favours_the_defect": "most", "chemical_potentials_from_elements_at_0_K_eV": {"Li": -2.42, "Sr": -4.85}, "in_equilibrium_with": ["the phases into which the crystal would decompose, in its place", "O₂ gas at 1000 K and 1 bar", "solid SrIn₂O₄ from the Materials Project", "solid Li₂O from the Materials Project"]}, "unpaired_electrons": {"0": 1, "-1": 0}, "capture_of_a_carrier": {"charge_before": 0, "captures": "electron", "zero_phonon_line_eV": 1.96, "relaxation_energy_eV": 0.87, "mean_phonon_energy_meV": 45, "huang_rhys_factor": 19.3, "classical_barrier_to_nonradiative_capture_eV": 0.34, "emission_peak_if_radiative_eV": 1.09, "emission_width_at_300_K_eV": 0.56}}, "ground_state": {"method": "r²SCAN", "program": "our DFT code", "energy_above_hull_meV_per_atom": 46, "magnetic_order": "none"}, "notes_on_the_results": {"notes": ["Aligned by the mean electrostatic potential, HSE06's valence-band top lies 0.61 eV below r²SCAN's, and its conduction-band bottom 0.22 eV above r²SCAN's, whose gap is 1.47 eV with the supercell's settings. Unless it is said below, a deep level stays put while those edges move, so its depth changes by that edge's shift.", "At the level (0/−1) the hole is localised on a pair of O that were 2.86 Å apart. Its energy is taken from the orbital that it empties, in the distorted cell with that orbital filled, since r²SCAN would spread it out, and moves with the valence-band top from r²SCAN to HSE06. It isn't known whether the defect can turn positive, since no starting structure put a second hole into the first one's distortion.", "At a charge of −1, it has 3 O at 1.95 to 2.07 Å, where Sr had 7 O at 2.48 to 2.81 Å (of which 4 O are now 3.19 to 3.74 Å away), and lies 0.9 Å off the site. At a charge of 0 the defect has the localised hole. It is shared by two O, which close from 2.86 to 2.63 Å and hold 52% and 22% of its orbital.", "These energies put the crystal 46 meV per atom above its competing phases of other formulas, so it is taken as level with them, which narrows the chemical potentials' range or fixes them.", "At a charge of 0 the defect can capture an electron from the conduction-band bottom, which frees 1.96 eV. The atoms then move, by 3.0 amu^½ Å in mass-weighted distance, and give 0.87 eV to phonons, so the emission peaks at 1.09 eV. Of that relaxation, 0.29 eV is the correction for the cell's size, mostly for the ions' polarisation beyond it. The motion and its forces are only those within the cell. By the forces that set off that motion, the phonons' mean energy is 45 meV, and so the Huang–Rhys factor is 19. That makes the band 0.47 eV wide at half its height in the cold, and 0.56 eV at 300 K. The two states' parabolas cross 0.34 eV up, which is the classical barrier to capture without light. Any error in HSE06's gap passes into these energies. Stiff modes rule the phonons' mean energy, so the Huang–Rhys factor is a lower bound. In our tests in GaN, this method's emission peaks were 0.15 to 0.9 eV too low.", "O₂ is taken as no richer than at 1000 K and 1 bar, and all else is at 0 K. With the Fermi level less than 0.02 eV below the conduction-band bottom its energy is below zero, so it would form until it had pushed the Fermi level back.", "Places off the site weren't searched at a charge of −1, and so small an ion may lie lower at one. Only the nearest neighbours are listed, so longer bonds may be left out."]}, "run_times": {"this_property": ["Our DFT code, r²SCAN single point (18 atoms, 32 k-points): 14 s on 4 vCPUs (Intel Xeon 6975P-C).", "Our DFT code, HSE06 single point (18 atoms, 64 k-points): 2.0 min on 16 vCPUs (AMD EPYC).", "Our DFT code, r²SCAN single point with band energies (18 atoms, 64 k-points, bands at 4 k-points): 25 s on 4 vCPUs (Intel Xeon).", "Our DFT code, r²SCAN DFPT Γ-point phonons, permittivity and Born charges with their ground state (18 atoms, 120 k-points, further k-points of its own for the field's response): 1.8 min on 16 vCPUs (AMD EPYC).", "pydefect, finite-size charge corrections, 18 runs: 2 to 3 s each on 4 vCPUs, summing to 39 s.", "Its runs, timed or not, include those on the perfect crystal, and any on an element, but not those behind its hull of competing phases."]}}